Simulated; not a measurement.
{"formula": "MgBeTe2", "space_group": "I-42d", "property": "surface energy and band edges", "of": {"face": "(1 0 1)", "terminations": ["half a plane of Te, with Be at 0.44 Å beneath it as cut", "half a plane of Te, with Mg at 0.92 Å beneath it as cut"]}, "method": {"name": "r²SCAN+rVV10 on a slab, with HSE06 for the band edges that are marked so", "program": "dft", "known_error": "In our tests on ten faces, ionisation energies were on average 0.4 eV off in HSE06 and 0.8 in r²SCAN, and up to 1.1 and 1.7 too low (MgO), and seven faces' affinities 0.3 and 0.4 eV off on average, and up to 0.9 and 1.2; the surface energy is untested."}, "notes": ["The band edges are the crystal's own, and leave out the face's states in the gap, which either side may hold.", "The cut leaves half of one plane on each side, and a face that ends in a whole plane can have very different values.", "The cut breaks 4.9 Be–Te (2.46 Å) and 4.9 Mg–Te (2.78 Å) bonds per nm², for the two new faces together.", "The slab's two sides differ, so its energy and stress are their means, and any pair of numbers is in the order of the terminations.", "The slab is bare and stoichiometric. A learned potential (PET-OMat) chose its cut and starting positions, from which r²SCAN+rVV10 relaxed it, with its middle held. A reconstruction may have been missed.", "The remaining notes are on the crystal's structure and ground state.", "The gap in r²SCAN+rVV10 is typically 20 to 30% too narrow, by our tests.", "With spin–orbit coupling a gap in r²SCAN+rVV10 is usually too narrow, so it needn't be nearer the real one than the gap without."], "caution": "Some of these results are doubtful; see the notes after them.", "values": {"mean_surface_energy_J_per_m2": 0.72, "ionisation_energy_eV": [6.36, 5.74], "electron_affinity_eV": [3.89, 3.27], "ionisation_energy_hse06_eV": [6.6, 5.95], "electron_affinity_hse06_eV": [3.75, 3.1], "filled_surface_states_above_valence_top_eV": 1.11, "mean_tensile_surface_stress_averaged_over_directions_N_per_m": 0.2, "outer_atoms_move_out_from_slab_middle_A": [{"Te": 0.05}, {"Te": 0.07}]}, "structure": {"cell": {"a": 6.129, "c": 11.684}, "sites": [["Mg", "4a", 0, 0, 0], ["Be", "4b", 0, 0, 0.5], ["Te", "8d", 0.294, 0.25, 0.125]], "relaxed_in": "r²SCAN+rVV10", "starting_structure": "a calculated one, made by putting other elements into a structure from the Materials Project or the Crystallography Open Database and relaxing it with the learned potential PET-OMat", "slab": {"atoms": 64, "thickness_A": 21.7, "surface_cell": {"a": 6.13, "b": 13.19, "gamma": 90.0}}}, "ground_state": {"method": "r²SCAN+rVV10", "program": "dft", "energy_above_hull_meV_per_atom": 38, "magnetic_order": "none"}, "notes_on_the_results": {"notes": ["Relaxing forms new Mg–Te bonds of 2.71 Å in place of severed ones.", "It moves Mg atoms by up to 2.9 Å, so the values are of a face that has rearranged, and may no longer end as it was cut.", "The values leave out spin–orbit coupling, which takes the crystal's gap from 2.47 to 2.21 eV, and can move both band edges.", "Another cut of this face gives 0.69 J/m², as the mean of its two sides.", "Another cut of this face gives 0.78 J/m²."]}, "run_times": {"this_property": ["The learned potential PET-OMat, first guess at the structure, which DFT may not use (8 atoms): 8 s on 4 vCPUs (Intel Xeon).", "The learned potential PET-OMat, screening and relaxations of candidate slabs, 3 runs (at most 128 atoms): from 31 s (1 face) to 4.5 min (13 faces) on 16 vCPUs, summing to 6.2 min.", "r²SCAN+rVV10 relaxation in a fixed cell, 2 runs (cell with vacuum): 48 s (24 atoms, 9 k-points, 5 steps) and 51 s (40 atoms, 3 k-points, 4 steps) on 4 vCPUs.", "r²SCAN+rVV10 single point, 3 runs: from 8 s (8 atoms, 54 k-points) to 68 s (24 atoms, 9 k-points, cell with vacuum) on 4 vCPUs, summing to 95 s.", "r²SCAN+rVV10 single point (40 atoms, 8 k-points, cell with vacuum): 32 s on 16 vCPUs (AMD EPYC).", "r²SCAN+rVV10 relaxation in a fixed cell, 8 runs (cell with vacuum): from 28 s (40 atoms, 9 k-points, 5 steps) to 2.5 min (64 atoms, 6 k-points, 7 steps) on 16 vCPUs, summing to 10 min.", "r²SCAN+rVV10 single point, 14 runs: from 10 s (48 atoms, 2 k-points, cell with vacuum) to 5.8 min (64 atoms, 45 k-points, cell with vacuum) on 16 vCPUs, summing to 16 min.", "r²SCAN+rVV10 single point, 5 runs: from 19 s (16 atoms, 30 k-points) to 62 s (48 atoms, 2 k-points, cell with vacuum) on 4 vCPUs (Intel Xeon), summing to 3.0 min.", "r²SCAN+rVV10 single point with band energies, 5 runs (cell with vacuum): from 2.2 min (40 atoms, 9 k-points, bands at 20 k-points) to 4.4 min (64 atoms, 8 k-points, bands at 14 k-points) on 16 vCPUs (Intel Xeon), summing to 15 min.", "r²SCAN+rVV10 single point with band energies, 2 runs (8 atoms, bands at 1 k-point): 10 s (32 k-points) and 12 s (75 k-points) on 4 vCPUs (Intel Xeon).", "HSE06 single point with band energies (8 atoms, 75 k-points, bands at 2 k-points): 27 s on 16 vCPUs (Intel Xeon).", "HSE06 single point, 5 runs (cell with vacuum): from 32 s (24 atoms, 4 k-points) to 2.5 min (48 atoms, 4 k-points) on 16 vCPUs, summing to 6.0 min.", "Together these used 15 vCPU-hours.", "These runs were for 5 cuts of its faces together."]}}